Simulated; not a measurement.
{"formula": "MgIn", "space_group": "Pmma", "property": "plasma frequency and Fermi velocity", "method": {"name": "r²SCAN", "program": "The DFT code and BoltzTraP2 26.3.1", "known_error": "In our tests on 28 metals, its plasma frequencies missed the measured ones by 13% in the median and were mostly too high, most of all in the magnets Fe and FeSn, at 1.7 and 2.6 times the measured."}, "notes": ["BoltzTraP2 interpolated the bands from 924 irreducible k-points. The sums over the Fermi surface are at 300 K, without spin–orbit coupling. The plasma frequency is Drude's, unscreened. All electrons are taken to have one mean free path λ, which isn't calculated. Correlations that make electrons heavier are left out."], "caution": "The crystal's structure or ground state is in some doubt; see the notes after the results.", "values": {"plasma_frequency_eV": 8.49, "rms_fermi_velocity_1e5_m_per_s": 13.5, "resistivity_times_mean_free_path_1e-16_ohm_m2": 9.81, "lowest_plasma_frequency_eV": 8.19, "highest_plasma_frequency_eV": 8.69, "resistivity_times_mean_free_path_along_best_axis_1e-16_ohm_m2": 9.42, "resistivity_times_mean_free_path_along_worst_axis_1e-16_ohm_m2": 10.4}, "structure": {"cell": {"a": 5.268, "b": 3.264, "c": 5.312}, "sites": [["Mg", "2e", 0.25, 0, 0.184], ["In", "2f", 0.25, 0.5, 0.6872]], "relaxed_in": "r²SCAN", "starting_structure": "a calculated one from the Materials Project"}, "ground_state": {"method": "r²SCAN", "program": "dft", "energy_above_hull_meV_per_atom": 21, "magnetic_order": "none"}, "notes_on_the_results": {"notes": ["The plasma frequency is 8.69 eV along a, 8.57 along b and 8.19 along c, with a root mean square of 8.49. On their own k-mesh, these sums have 0.35 states per eV and atom at the Fermi level.", "The resistivity times λ is 9.42 × 10⁻¹⁶ Ω m² along a, 9.65 along b and 10.4 along c, with a harmonic mean of 9.81.", "The remaining notes are on the crystal's structure and ground state.", "The crystal lies 21 meV per atom above another structure of this formula, a measured one (COD 1538230) in space group P4/mmm."]}, "run_times": {"this_property": ["r²SCAN single point with band energies, 4 runs (4 atoms, 504 k-points): from 12 s (bands at 144 k-points) to 18 s (bands at 320 k-points) on 4 vCPUs (Intel Xeon), summing to 61 s.", "r²SCAN single point with band energies (4 atoms, 504 k-points, bands at 924 k-points): 6 s on 16 vCPUs (AMD EPYC).", "BoltzTraP2, band interpolation and Boltzmann transport, 3 runs (4 atoms, 4 bands): from 14 s (375 irreducible k-points) to 19 s (924 irreducible k-points) on 4 vCPUs (AMD EPYC), summing to 48 s.", "Together these used 8.9 vCPU-minutes."]}}